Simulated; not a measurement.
{"film": "amorphous SiBCN with 8% H", "guest": "Sr", "method": "Plane-wave PAW DFT in our DFT code, at Γ, in fixed periodic cells with one added atom of the guest. Many starts were proposed by a learned potential, and r²SCAN found every structure here, with a cutoff of 330 eV, coarse grids and a held total spin. Energies are single points at those structures, with a free spin and the program's search for lower electronic states, in r²SCAN, r²SCAN+rVV10 and PBEsol at 570 eV, and in HSE06 and DD-PBE0 at 510 eV. (The cutoffs are smooth, and the program's warnings quote their upper ends, 10% higher.) Another method may prefer another site, spin or path than r²SCAN's. DD-PBE0 is PBE0 with 1/ε∞ of exact exchange, here 0.27. A full shell with a wide gap was tested for a magnetic state only in r²SCAN. There is no spin–orbit coupling, and no thermal or zero-point term. A cell's highest filled and lowest empty Kohn–Sham levels are given where they lie at the guest, shifted for its images, which can put them outside the gap.", "cells": "The film is modelled by 5 periodic cells, with no surface, which were chosen from 12 for a low energy and a wide gap. Each was built from chosen groups, with no dangling bond, by Wooten, Winer and Weaire's bond switching on our own rough springs, at a chosen 2.3 g/cm³, so its chemistry is assumed, and a deposited film has more defects. The learned potential PET-MAD-S 1.6 then relaxed each, with or without a brief anneal, and kept whichever of 20 or more local disturbances lowered it, and r²SCAN+rVV10 relaxed it to zero stress. This record uses 3 of them. Once relaxed, the first has a threefold Si, a twofold B and two threefold C, and the second a twofold N.", "check_against_measurements": "We found no measured energy of solution or charge level to check these against. Ten ions' bonds in silica, two silicate glasses and As₂Se₃ were a mean of 3.7% from those in X-ray absorption, and mostly too long, which missed our mark of 3%. The measured ions have compensating charges nearby, which these lack, and six are in a glass of another composition.", "known_errors": "Cells scatter by a median 0.14 eV, and in 10 trials another seed's first search moved the stablest energy by a mean of 0.15 eV (each about 6% of a typical one), and at worst by 0.65 eV. In cells four times as large, 9 energies at charge +1 moved by a mean of 0.02 eV (about 1%), 16 at +2 by 0.10 eV (2%), and 10 at higher charges by 0.25 eV (5%), and at worst by 0.53 eV. About a tenth of charged sites have a potential that is centred away from the guest, and can be further off. VASP's r²SCAN, at the same structures, differed from 21 energies of solution by a mean of 0.04 eV (1.5%). A search twice as hard found a site over 0.1 eV lower for 16 of 81 charges, and ended that much higher for 3. Real films have rarer and deeper sites, and other defects, than a few small cells do, and their density may differ.", "film_alone": {"atoms_in_a_cell": {"Si": 28, "B": 24, "N": 54, "C": 8, "H": 10}, "density_g_per_cm3": 2.4, "r²SCAN_permittivity_at_Γ_as_a_median_of_three_cells": {"static": 6.78, "optical": 3.76}, "gap_at_Γ_eV": {"r²SCAN": 2.57, "r²SCAN+rVV10": 2.55, "PBEsol": 2.1, "HSE06": 3.32, "DD-PBE0": 4.23}, "flaws_summed_over_these_cells": {"Si with 3 bonds": 1, "Si with 5 bonds": 1, "B with 2 bonds": 1, "N with 4 bonds": 4, "C with 3 bonds": 2, "N with 2 bonds": 1, "B with 4 bonds": 2}}, "definitions": "An energy of solution is that of moving one atom from its own crystal (fcc Sr, relaxed in each semilocal method on a dense mesh), or from the vacuum, to the lowest site found in a cell. Any electrons go to or from the middle of that method's gap. A real contact sets another Fermi level, and each eV higher adds the charge × 1 eV, so a negative energy needn't mean that the metal dissolves. A charge is the whole cell's, and needn't be the guest's oxidation state. Its images are corrected by Kumagai and Oba's scheme. Charges from 0 to +2 were tried. A learned potential relaxed over 100 starts in a cell, in its voids and its bonds, and at each charge r²SCAN relaxed the lowest few and some others. In cell 2 r²SCAN also started from low sites found there for Ba. The guest replaces no atom, so a slow reaction with the film could end lower. A charge has values only if r²SCAN leaves no loose electron, hole or spin in the film in at least half of the cells, though the film's own bonds may take up or give a pair of electrons. A level under 0 or over the gap lies in a band. Two of the film's atoms count as bonded up to 0.33 Å over their covalent radii's sum, unless both are Si, Ge, B or P and they share two or more N, O or C neighbours. A bond is listed as broken or made only if their distance also changes by over 0.5 Å, and a metal's contacts with metals, Si or Ge aren't listed.", "stablest_charge_at_mid-gap": {"r²SCAN": "0", "r²SCAN+rVV10": "0", "PBEsol": "0", "HSE06": "0", "DD-PBE0": "0"}, "mean_charge_levels_over_the_valence_edge_eV": {"r²SCAN": {"+2/0": 0.63}, "r²SCAN+rVV10": {"+2/0": 0.63}, "PBEsol": {"+2/0": 0.54}, "HSE06": {"+2/0": 1.24}, "DD-PBE0": {"+2/0": 1.72}}, "methods_agree_on": {"the_stablest_charge": true, "the_sign_from_its_crystal": true, "the_sign_from_the_free_atom": true}, "by_charge": {"+2": {"mean_from_its_crystal_eV": {"r²SCAN+rVV10": -2.11, "PBEsol": -2.04}, "mean_from_the_free_atom_eV": {"r²SCAN": -3.7, "r²SCAN+rVV10": -4.08, "PBEsol": -3.85, "HSE06": -3.65, "DD-PBE0": -3.71}, "r²SCAN_lowest_sites": {"cell 1": {"from_its_crystal_eV": -1.69, "charge_correction_in_that_eV": 1.03, "film's_bonds_changed": {"made": {"B–N": 1}}, "neighbours_Å": "H 2.57, N 2.67, N 2.67, C 2.76, N 3.03", "guest's_Bader_charge_e": 1.64, "cell's_moment_μB": 0, "atoms_within_3.6_Å_of_the_guest_xyz": "H -2.34 -0.07 1.06; N 2.50 -0.45 -0.81; N 0.81 1.12 -2.29; C 1.92 -0.87 1.79; N -2.23 0.86 1.45; B 2.80 -0.50 0.64; N -2.28 1.79 -0.87; Si 2.42 1.14 -1.61; Si -2.68 0.33 -1.88; B -2.64 1.93 0.60; N -2.83 -1.35 -1.17; N 2.49 2.27 -0.22; N -1.47 -0.08 -3.07"}, "cell 2": {"charge_correction_in_that_eV": 1.0, "film's_bonds_changed": {"broken": {"Si–N": 1, "B–C": 1, "B–N": 1}, "made": {"B–N": 3}}, "neighbours_Å": "N 2.53, N 2.55, N 2.70, N 2.83, N 2.83, N 2.88, N 3.02, N 3.11", "guest's_Bader_charge_e": 1.6, "cell's_moment_μB": 0}, "cell 3": {"charge_correction_in_that_eV": 1.2, "film's_bonds_changed": {"broken": {"B–N": 1}}, "neighbours_Å": "N 2.51, N 2.59, N 2.60, N 2.73, N 2.86", "guest's_Bader_charge_e": 1.65, "cell's_moment_μB": 0, "atoms_within_3.6_Å_of_the_guest_xyz": "N -2.22 -0.79 -0.85; N 1.79 1.81 0.46; N -1.24 0.45 2.25; N -0.90 -2.56 0.29; B -1.64 -2.05 -0.91; N 2.66 -0.92 0.54; H -0.86 -0.38 2.71; H 1.74 2.29 -0.45; B -2.58 0.10 1.73; B 0.40 -3.25 0.15; Si 3.24 0.83 0.37; B 2.40 -1.98 1.62"}}}}, "charges_with_no_value": {"+1": "In r²SCAN much of the spin lies in the film, away from the guest, in most or all of the cells."}, "doubts": ["Some of these results are doubtful; see the notes after them."], "notes_on_the_results": {"doubts": ["No lower charge than the stablest was tried.", "At charge 0 in cell 1, the guest binds to or undoes a flaw of the cell's own (B with 2 bonds, C with 3 bonds, Si with 3 bonds), which may hold some of the charge, and may be rarer in a real film.", "At charge 0 in cell 2, the guest binds to or undoes a flaw of the cell's own (N with 2 bonds, N with 4 bonds), which may hold some of the charge, and may be rarer in a real film.", "At charge 0 in cell 2, a site that was lower only by the film's own settling was passed over.", "At charge 0 in cell 3, the guest binds to or undoes a flaw of the cell's own (B with 4 bonds), which may hold some of the charge, and may be rarer in a real film.", "At charge 0, the cells' sites rank quite differently in PBEsol than in r²SCAN, so the mean there is probably too high, and its levels unsure.", "At charge +2 in cell 1, the guest binds to or undoes a flaw of the cell's own (B with 2 bonds, C with 3 bonds), which may hold some of the charge, and may be rarer in a real film.", "At charge +2 in cell 1, the film ends 0.06 eV lower in r²SCAN once the guest is taken out again, and that gain isn't counted.", "At charge +2 in cell 2, the guest binds to or undoes a flaw of the cell's own (N with 2 bonds), which may hold some of the charge, and may be rarer in a real film.", "At charge +2 in cell 2, a site that was lower only by the film's own settling was passed over.", "At charge +2 in cell 2, the film ends 2.03 eV lower in r²SCAN once the guest is taken out again, and that gain isn't counted.", "At charge +2 in cell 3, the guest binds to or undoes a flaw of the cell's own (B with 4 bonds), which may hold some of the charge, and may be rarer in a real film."]}, "run_times": ["the guest's starting places, by geometry alone, 3 runs: 29 to 34 s each on 4 vCPUs (Intel Xeon).", "relaxations with a learned potential, and not DFT, 18 runs (125 atoms): 6 to 45 s each on one shared H100.", "relaxations at each charge, in r²SCAN at the searches' cutoff, in our DFT code, 3 runs (125 atoms): 2,087 to 2,221 s each on 8 vCPUs (Intel Xeon).", "relaxations at each charge, in r²SCAN at the searches' cutoff, in our DFT code, 4 runs (125 atoms): 47 to 111 s each on 4 vCPUs (AMD EPYC 9755).", "single points in r²SCAN, then r²SCAN+rVV10, then PBEsol, with the search for lower states, in our DFT code, 9 runs (124 to 125 atoms): 41 to 105 s each on 8 vCPUs (AMD EPYC, AMD EPYC 9755).", "single points in HSE06, then DD-PBE0, with the search for lower states, in our DFT code, 3 runs (124 atoms): 13 to 15 s each on one H200.", "relaxations of the film with the guest taken out, in r²SCAN at the searches' cutoff, in our DFT code, 6 runs (124 atoms): 72 to 351 s each on 4 vCPUs (AMD EPYC 9755, Intel Xeon).", "single points in r²SCAN, with the search for lower states, in our DFT code, 6 runs (124 atoms): 42 to 547 s each on 8 vCPUs (AMD EPYC 9755, Intel Xeon, Intel Xeon 6975P-C).", "single points in HSE06, then DD-PBE0, with the search for lower states, in our DFT code, 6 runs (125 atoms): 14 to 31 s each on one H100.", "the free atom in r²SCAN, in our DFT code (1 atoms): 42 s on 8 vCPUs (AMD EPYC).", "the free atom in r²SCAN+rVV10, in our DFT code (1 atoms): 44 s on 8 vCPUs (AMD EPYC).", "the free atom in PBEsol, in our DFT code (1 atoms): 8 s on 8 vCPUs (AMD EPYC).", "the free atom in HSE06, in our DFT code (1 atoms): 36 s on 8 vCPUs (AMD EPYC).", "the free atom in DD-PBE0, in our DFT code (1 atoms): 81 s on 8 vCPUs (Intel Xeon).", "the guest's own crystal, relaxed in r²SCAN, in our DFT code (1 atoms): 41 s on 8 vCPUs (AMD EPYC).", "the guest's own crystal, relaxed in r²SCAN+rVV10, in our DFT code (1 atoms): 44 s on 8 vCPUs (AMD EPYC).", "the guest's own crystal, relaxed in PBEsol, in our DFT code (1 atoms): 12 s on 8 vCPUs (AMD EPYC)."]}